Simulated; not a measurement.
{"formula": "Ta2O5", "space_group": "Pbam", "property": "vacancy", "of": {"defect": "O vacancy", "site": ["O", "2a", 0, 0, 0], "charge": 0}, "method": {"name": "r²SCAN supercell, relaxed in a fixed cell", "program": "dft", "known_error": "In 25 pure metals the vacancy's energy was 0.3 eV from the measured one on average and up to 1.1 eV off, and O's in twelve oxides 0.8 eV and up to 1.9; no alloy or metallic compound was checked, and of magnetic compounds only two oxides, whose O vacancies were 0.3 and 0.9 eV too high."}, "notes": ["It is in a supercell of 84 atoms that repeats every 11.2 Å.", "In the compound the chemical potential of O is at most its element's, and wherever it is lower, the vacancy costs less by as much.", "Only the neutral defect was calculated, though in a crystal with a gap a charged one may cost less.", "An element's sites are numbered in the order in which the structure lists them.", "The values leave out spin–orbit coupling.", "The remaining notes are on the crystal's structure and ground state.", "In a wide-gap oxide of Ti, V, Nb, Ta, Mo or W, the gap in r²SCAN is typically 0 to 15% below the measured edge of absorption, by our tests."], "caution": "Some of these results are doubtful; see the notes after them.", "structure": {"cell": {"a": 5.604, "b": 12.122, "c": 3.564}, "sites": [["Ta", "4g", 0.1473, 0.1424, 0], ["O", "2a", 0, 0, 0], ["O", "4g", 0.1173, 0.7718, 0], ["O", "4h", 0.2363, 0.6179, 0.5]], "relaxed_in": "r²SCAN", "starting_structure": "a calculated one from the Alexandria database"}, "values": {"formation_energy_with_its_atom_put_in_its_element_eV": 6.42, "the_same_with_no_atom_moved_eV": 6.96, "element_as": "O₂ molecules", "change_of_net_moment_muB": 0.0}, "ground_state": {"method": "r²SCAN", "program": "dft", "energy_above_hull_meV_per_atom": 114, "magnetic_order": "none"}, "notes_on_the_results": {"notes": ["Another defect let the crystal relax to a form that is 4 meV per atom lower, so the crystal is unstable at 0 K, and these numbers are for the undistorted form.", "Of the sites that DFT relaxed, the cheapest is O1.", "Relaxing moves the nearest atoms: 2 Ta by 0.24 Å inwards. The distances that shorten by 0.4 Å or more, to under 3.6 Å, are 1 Ta–Ta from 3.83 to 3.35 Å and 2 O–O from 4.11 to 3.49 Å.", "The crystal's gap in r²SCAN is 3.56 eV, and the vacancy leaves 2.0 electrons in it, about 2.4 eV above the valence band.", "A learned potential (PET-OMat) gave DFT its first guess, and found no other low minimum by pushing the atoms around this vacancy. DFT also started from the undistorted crystal, and that gave the form that counts. Also relaxed: O1 from its first guess, 0.26 eV higher (its largest move is Ta's 0.50 Å and its highest filled level lies about 3.6 eV above the valence band). Further sites were relaxed only with that potential, which can't rule out O3 and O2.", "The remaining notes are on the crystal's structure and ground state.", "The crystal lies 114 meV per atom above another structure of this formula, one built by analogy with a form of Nb₂O₅, in space group C2/c.", "Another structure of this formula, one from the Materials Project in space group C2/m, lies 101 meV per atom below the crystal."]}, "run_times": {"this_property": ["The learned potential PET-OMat, relaxations of a supercell with a vacancy (83 atoms, 3 defect positions): 3.4 min on 16 vCPUs (AMD EPYC).", "r²SCAN relaxation in a fixed cell, 3 runs (6 k-points): from 18 s (83 atoms, 6 steps) to 34 s (83 atoms, 10 steps) on 16 vCPUs (AMD EPYC), summing to 72 s.", "r²SCAN single point, 6 runs (83 atoms): from 12 s (6 k-points) to 32 s (3×3×3 k-mesh) on 16 vCPUs (AMD EPYC), summing to 2.5 min.", "r²SCAN single point, 2 runs (14 atoms): 8 s (36 k-points) and 14 s (162 k-points) on 4 vCPUs (AMD EPYC).", "Together these used 1.9 vCPU-hours.", "Its runs, timed or not, include those on the perfect crystal, but not any shared ones behind its element's energy."]}}